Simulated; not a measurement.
{"formula": "Cs3KRu2O8", "space_group": "P-3m1", "property": "band gap", "method": {"name": "HSE06, without phonons or spin–orbit coupling", "program": "dft", "known_error": "In our one test on a magnet of a 4d or 5d metal HSE06's gap was about 2 eV wider than the measured one, and in 44 magnetic insulators of 3d metals it missed by 0.7 eV on average."}, "notes": ["Whether the gap is direct is judged in the zone of the magnetic cell, which is twice as large as the crystal's primitive cell and folds its bands.", "Excitations within a partly filled d shell can absorb light far below this gap.", "An atomic sphere holds only a third to three quarters of a 4d or 5d ion's spin.", "The remaining notes are on the crystal's structure and ground state.", "r²SCAN can choose the wrong magnetic order, or give one to a crystal that really has none."], "caution": "The crystal's structure or ground state is in some doubt; see the notes after the results.", "structure": {"cell": {"a": 6.419, "c": 8.386}, "sites": [["Cs", "1a", 0, 0, 0], ["Cs", "2d", "1/3", "2/3", 0.3405], ["K", "1b", 0, 0, 0.5], ["Ru", "2d", "1/3", "2/3", 0.7859], ["O", "2d", "1/3", "2/3", 0.9941], ["O", "6i", 0.1854, 0.8146, 0.7041]], "relaxed_in": "r²SCAN", "starting_structure": "a calculated one from the Alexandria database"}, "values": {"band_gap_eV": 2.67, "gap_type": "direct", "least_direct_gap_eV": 2.67, "sizes_of_the_largest_moments_within_atomic_spheres_μB": {"Ru": 0.81, "O": 0.18}}, "ground_state": {"method": "r²SCAN", "program": "dft", "energy_above_hull_meV_per_atom": 1, "band_gap_eV": 1.35, "magnetic_order": "antiferromagnetic"}, "notes_on_the_results": {"notes": ["The remaining notes are on the crystal's structure and ground state.", "The ground state leaves out spin–orbit coupling, which is strong on Ru, and can change or remove the moments, and with them the order and any gap."]}, "run_times": {"this_property": ["HSE06 single point with band energies (28 atoms, 16 k-points, bands at 5 k-points, spin-polarised): 87 s on 32 vCPUs (Intel Xeon)."]}}